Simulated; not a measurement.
{"formula": "Pd13Te3", "space_group": "Fd-3m", "property": "lattice thermal conductivity", "of": {"temperature_K": 300}, "method": {"name": "the phonons' Boltzmann equation with three-phonon, four-phonon and isotope scattering but none by electrons, and wave-like tunnelling between branches, on forces from r²SCAN", "program": "The DFT code, phono3py 4.13 and FourPhonon 1.3, with our own scripts for the force constants", "known_error": "In our tests near 300 K, some in PBEsol, crystals that were too anharmonic for this method or had imaginary modes came out at 0.3 to 4 times the measured value."}, "notes": ["In r²SCAN the crystal has no gap, or one of under 0.1 eV. Heat that electrons carry, which is most of a good metal's, is left out, and so is their scattering of phonons. In our test, InAs, InSb and black phosphorus, whose calculated gaps are under 0.1 eV, came within 13% of their measured conductivities. Cu, TiC and θ-TaN came within 15% of the lattice's part in published calculations that have that scattering, but W was 4 times as high. Al was about 2 to 3.5 times as high as published even without it. TiN, HfN, TaC and NbC, which were checked for their high values, were 4 to 9 times as high as published lattice parts.", "An element's sites are numbered in the order in which the structure lists them.", "The supercells' electrons are smeared by 0.2 eV, which weakens any anomaly that comes from the Fermi surface.", "Wavevectors q are in the reciprocal axes of the conventional cell.", "The values leave out spin–orbit coupling."], "caution": "Some of these results are doubtful; see the notes after them.", "structure": {"origin_choice": 2, "cell": {"a": 12.788}, "sites": [["Pd", "8a", 0.125, 0.125, 0.125], ["Pd", "16d", 0.5, 0.5, 0.5], ["Pd", "32e", 0.2605, 0.2605, 0.2605], ["Pd", "48f", 0.3623, 0.125, 0.125], ["Te", "8b", 0.375, 0.375, 0.375], ["Te", "16c", 0, 0, 0]], "relaxed_in": "r²SCAN", "starting_structure": "a measured one from the Crystallography Open Database"}, "values": {"conductivity_W_per_m_K": null}, "ground_state": {"method": "r²SCAN", "program": "dft", "energy_above_hull_meV_per_atom": 9, "magnetic_order": "none"}, "notes_on_the_results": {"notes": ["The conductivity isn't settled, since at 300 K the calculated widths of its phonons are on average 10.6% of their frequencies, and we trust this perturbation theory only up to 8%. The fitted force constants give no imaginary phonon.", "The solution itself came to 0.93 W/(m K), as a mean over directions. That and the figures below may be far off, and count as no values. In our tests, crystals that were too anharmonic mostly came out at 0.4 to 0.9 times their measured conductivities, but CuI at 4 times. The force constants were fitted to the forces in 28 randomly displaced supercells, without the long-range forces of Born charges, which need a gap.", "The heat capacity is 2.46 MJ/(m³ K). In displacements as large as classical thermal motion's, the cubic forces are 27% of the harmonic ones. The strongest bonds set that figure, which says little of a loosely held atom. Over all the modes, most of which carry little heat, the phonons' widths are on average 10.6% of their frequencies. Four-phonon collisions make 17% of the scattering of those that carry the heat.", "Half of the heat is carried by phonons below 40 cm⁻¹, and nine tenths below 113, in a spectrum that reaches 203 and whose widest gap runs from 177 to 195. Half is carried by free paths of over 1.9 nm, in modes that hold 1.9% of the heat capacity. Half is carried by phonons that are faster than 1.8 km/s, and half by those that live longer than 1.0 ps. These medians follow whichever modes still carry the heat, so more scattering can raise them.", "By frequency, in steps of 20 cm⁻¹ from zero, the shares of the heat are 9, 46, 12, 14, 7, 6 and 4%, with 4% above 140. By branch, counted from the lowest at each wavevector, the first 6 carry 7, 14, 8, 4, 3 and 19%, and the other 90 together 45%.", "These are the 8 modes with the largest shares of the heat on this mesh of 125 wavevectors, each with its number of equivalent wavevectors, its frequency, speed and lifetime, and their joint share: branch 6 at q = (2/5, 0, 0), ×6, 38 cm⁻¹, 3.5 km/s, 5.1 ps, 10.9%; branch 6 at q = (1/5, 1/5, 1/5), ×8, 40 cm⁻¹, 3.6 km/s, 2.5 ps, 8.0%; branch 2 at q = (3/5, 1/5, 1/5), ×24, 27 cm⁻¹, 2.5 km/s, 2.4 ps, 7.7%; branch 1 at q = (1/5, 1/5, 1/5), ×8, 13 cm⁻¹, 1.4 km/s, 6.4 ps, 3.3%; branch 2 at q = (1/5, 1/5, 1/5), ×8, 13 cm⁻¹, 1.4 km/s, 6.4 ps, 3.3%; branch 15 at q = (2/5, 2/5, 0), ×12, 61 cm⁻¹, 2.9 km/s, 1.1 ps, 2.7%; branch 3 at q = (2/5, 2/5, 0), ×12, 33 cm⁻¹, 1.8 km/s, 2.0 ps, 1.9%; branch 3 at q = (1, 1/5, 1/5), ×12, 32 cm⁻¹, 2.8 km/s, 1.0 ps, 1.9%. The modes nearest Γ also stand for the longer waves that the mesh misses, so their shares, and those of the lowest frequencies, depend on the mesh. The four-phonon rates are sampled at random, so the lifetime and share of a mode that is scattered mostly that way can be far off.", "It would be 8% higher without four-phonon scattering, 3% higher with one isotope of each element, and the same by relaxation times, which treat every collision as resisting the flow. Tunnelling between modes gives 61% of it, or 0.56 W/(m K), which is left out of the shares of the heat above. Our own correction for the longest sound waves, which phono3py's mesh samples poorly, gives 5% of the conductivity. In grains of 100 nm, whose walls scatter every phonon, it is 0.91 W/(m K), or 98% as much. Of the heat in those grains, tunnelling aside, half is carried below 40 cm⁻¹ and nine tenths below 113, and the lowest three branches carry 28%. Tunnelling isn't calculated again for the mean values without four-phonon scattering, with one isotope of each element and in grains, but is held at 0.56 W/(m K).", "By the fitted force constants, the lowest optical mode at Γ is 12 cm⁻¹, with 74% of its kinetic energy on Pd (50% on Pd4 and 18% on Pd3) and 26% on Te (26% on Te2); and the lowest mode of the waves that double the cell, at X, is 17 cm⁻¹, moving the atoms mostly across the wavevector, with 69% of its kinetic energy on Pd (34% on Pd4 and 24% on Pd3) and 31% on Te (16% on Te2 and 15% on Te1). Under 40 cm⁻¹ the fit can be off by tens of cm⁻¹, and can hide a weak instability.", "At 300 K its phonons are strongly damped. Heat then also shifts their frequencies, which is left out, and can change the value by a third or more. This cell is nearly made up of copies of a smaller one, whose branches it folds together, so tunnelling's share isn't settled. In our test, on structures that a learned potential relaxed and with its forces, practically pure MgO, Si and AlN in cells of 16 to 64 atoms got 11 to 25% less conductivity than in their own cells, and up to 22% of it counted as tunnelling, against under 1%.", "A separate calculation of its harmonic spectrum, by frozen waves, found no imaginary mode at its own wavevectors."]}, "run_times": {"this_property": ["Drawing of randomly displaced supercells: 2 s on 4 vCPUs (AMD EPYC).", "r²SCAN single point, 32 runs: from 76 s (96 atoms, 12 k-points) to 5.2 min (96 atoms, 32 k-points) on 16 vCPUs (AMD EPYC), summing to 89 min.", "phono3py and FourPhonon, phonon Boltzmann transport with three-phonon scattering and randomly sampled four-phonon processes, after a fit of force constants to given forces (32 atoms, 125 three-phonon q-points): 82 s on 16 vCPUs (AMD EPYC).", "Together these used 24 vCPU-hours."]}}